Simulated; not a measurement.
{"formula": "CaAgScSe3", "space_group": "Cmcm", "property": "refractive index and optical absorption", "method": {"name": "r²SCAN by independent particles, moved to HSE06's gap, without excitons, local fields, phonons or spin–orbit coupling", "program": "dft", "known_error": "In our tests on 54 crystals with direct gaps over 1.2 eV, it missed the refractive index measured below the gap by 3% on average, while Abbe numbers were about a quarter too high, and absorption near the edge was often only half the measured."}, "notes": ["The onsets share the error of HSE06's gap. In our tests on 80 compounds of Cu or Ag, HSE06 missed the measured gap by 0.35 eV on average, and was usually too narrow.", "The remaining notes are on the crystal's structure and ground state.", "r²SCAN puts Cu's and Ag's filled d levels too high, so such a compound's gap is typically 0.6 to 1.1 eV too narrow, and can close."], "caution": "Some of these results are doubtful; see the notes after them.", "structure": {"cell": {"a": 3.975, "b": 13.295, "c": 10.426}, "sites": [["Ag", "4c", 0, 0.4731, 0.25], ["Ca", "4c", 0, 0.7611, 0.25], ["Sc", "4a", 0, 0, 0], ["Se", "4c", 0, 0.0984, 0.25], ["Se", "8f", 0, 0.3609, 0.0511]], "relaxed_in": "r²SCAN", "starting_structure": "a calculated one from the Open Quantum Materials Database"}, "values": {"refractive_index_at_long_wavelengths": 2.77, "electronic_permittivity": 7.7, "refractive_index_at_589_nm": 3.15, "refractive_index_at_589_nm_by_polarisation": {"along a": 3.19, "along b": 3.11, "along c": 3.15}, "birefringence_at_long_wavelengths": 0.055, "birefringence_at_589_nm": 0.08, "abbe_number": null, "onset_of_direct_absorption_at_1_per_μm_eV": 1.97, "onset_above_band_gap_eV": 0.22, "onset_of_direct_absorption_at_10_per_μm_eV": 2.75, "direct_absorption_at_589_nm_per_μm": 2.5, "efficiency_of_an_ideal_solar_cell_0.5_μm_thick_by_direct_absorption_percent": 19.8}, "ground_state": {"method": "r²SCAN", "program": "dft", "energy_above_hull_meV_per_atom": 99, "magnetic_order": "none"}, "notes_on_the_results": {"notes": ["Every transition is moved up by 0.54 eV, which makes the least direct gap 1.92 eV, as in HSE06. The band gap in HSE06 is 1.75 eV, and without phonons nothing is absorbed between the two.", "The transition across r²SCAN's least direct gap, at Γ, is forbidden or nearly so: its Kane energy 2|p|²/m is under 0.01 eV. The first transition at that point whose mean Kane energy is 1 eV or more lies 0.75 eV higher.", "Some polarisation reaches 1 per μm at 1.94 eV, and each has done so by 2.25 eV. But they don't all reach it at once until 2.66 eV. By axis, it is first reached at 1.96 eV along a, 2.24 eV along b and 1.94 eV along c.", "Up to 9 eV, the mean ε₂, smoothed by 0.1 eV, has peaks of 9.7 at 3.3 eV and 11 at 5.0 eV.", "Light of 589 nm lies above the direct gap, so the index there is the real part of a complex one, which we haven't tested and which can change fast with the wavelength. The mean index rises by 0.3088 from 656 to 486 nm, for an Abbe number of 7.0, which doesn't count, since the crystal absorbs at or near those wavelengths.", "Sunlight (AM1.5G) offers 21.0 mA/cm² above the band gap of 1.75 eV, of which a film 500 nm thick on a mirror, with no reflection at its front, absorbs 14.9 by direct transitions. With only the radiative loss of a perfect absorber with that gap, a film's efficiency would be 19.8%.", "Spin–orbit coupling, which is left out, narrows the band gap by 0.08 eV, and may move the onsets by as much."]}, "run_times": {"this_property": ["HSE06 single point with band energies (12 atoms, 81 k-points, bands at 5 k-points): 30 s on 16 vCPUs (AMD EPYC).", "r²SCAN single point with independent-particle optics (12 atoms, 80 k-points, 40-point k-mesh for the optics, 160 bands, k·p interpolation between the k-points): 58 s on 4 vCPUs (Intel Xeon).", "r²SCAN single point with independent-particle optics (12 atoms, 80 k-points, 1 k-point for the optics, 38 empty bands): 21 s on 4 vCPUs (Intel Xeon).", "Together these used 13 vCPU-minutes."]}}